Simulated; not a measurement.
{"formula": "Rb2KPuCl6", "space_group": "P2_1/c", "property": "orbital make-up of the electronic states", "method": {"name": "r²SCAN+U (U = 1 eV on Pu), with Löwdin's projections of the states", "program": "dft", "known_error": "We haven't tested it with a U on an f shell, and without a U another choice of orbitals often changes a share by 10 to 60% of itself, and typically moves a centre by 0.1 eV, or by 0.3 for an early metal's d and 0.7 for a metal's p."}, "notes": ["The DFT code projects the states on free atoms' orbitals, made orthogonal by Löwdin's method, and our own script averages over energy, so counts and shares are approximate.", "A shell's centre is the mean energy of the middle 80% of its filled states, over all its element's atoms, and its marks are the means around their 10% and 90% points. Its count includes its share of the bonds, so a formally empty shell has one too.", "Energies are from the valence-band top, and states are counted down to −12 eV, or −17 for Rb 4p, K 3p, Pu 6d and Cl 3p. A shell may have gaps between its marks, so its centre is a mean and needn't be a level. Weight in a distant band can pull a mark far out, and the centre too.", "The U lowers the filled states of the shell that it acts on and raises the empty ones, so these figures depend on its size.", "In reality the 5f states of Pu are much changed by spin–orbit coupling and by correlation, which are left out, so their figures are only a rough guide.", "The shares of the highest filled and the lowest empty state are means over any states that are degenerate with them. Those within 0.3 eV can differ, since a flatter band nearby can outweigh that state.", "The rest of the states lies in shells that aren't named, such as most elements' outer s, or in no orbital, as between the atoms. Most metals' empty p shells aren't projected on, so their neighbours' counts and shares take in part of that weight.", "The d shell of Pu is wide enough to take in part of the neighbours' states, so its weight in the filled states can be too high.", "These states are calculated without spin–orbit coupling, which would split Rb 4p.", "The remaining notes are on the crystal's structure and ground state.", "With spin–orbit coupling a gap in r²SCAN+U is usually too narrow, so it needn't be nearer the real one than the gap without.", "r²SCAN+U can choose the wrong magnetic order, or give one to a crystal that really has none."], "caution": "The crystal's structure or ground state is in some doubt; see the notes after the results.", "structure": {"cell": {"a": 7.639, "b": 8.119, "c": 13.222, "beta": 124.1}, "sites": [["Rb", "4e", 0.2209, 0.0719, 0.7471], ["K", "2a", 0, 0, 0], ["Pu", "2d", 0.5, 0, 0.5], ["Cl", "4e", 0.1565, 0.1844, 0.4467], ["Cl", "4e", 0.2611, 0.7202, 0.4373], ["Cl", "4e", 0.3785, 0.0437, 0.2651]], "relaxed_in": "r²SCAN+U (U = 1 eV on Pu)", "starting_structure": "a calculated one from the Alexandria database"}, "values": {"filled_shells": {"Rb 4p": {"electrons_per_atom": 6.0, "centre_eV": -10.18, "lower_mark_eV": -10.2, "upper_mark_eV": -10.1}, "K 3p": {"electrons_per_atom": 6.0, "centre_eV": -12.77, "lower_mark_eV": -12.8, "upper_mark_eV": -12.7}, "Pu 6d": {"electrons_per_atom": 1.8, "centre_eV": null, "lower_mark_eV": null, "upper_mark_eV": -2.9}, "Pu 5f": {"electrons_per_atom": 5.2, "centre_eV": -0.54, "lower_mark_eV": -2.4, "upper_mark_eV": 0.0}, "Cl 3p": {"electrons_per_atom": 5.6, "centre_eV": -2.63, "lower_mark_eV": -3.4, "upper_mark_eV": -2.1}}, "shares_within_0.3_eV_of_the_valence_band_top_percent": {"Pu 5f": 93, "Cl 3p": 7, "the rest": 1}, "shares_within_0.3_eV_of_the_conduction_band_bottom_percent": {"Pu 5f": 93, "Cl 3p": 6, "the rest": 2}, "shares_of_the_highest_filled_state_percent": {"Pu 5f": 99}, "shares_of_the_lowest_empty_state_percent": {"Pu 5f": 93, "Cl 3p": 5, "the rest": 2}, "other_spins_edge_below_the_valence_band_top_eV": 1.98, "other_spins_edge_above_the_conduction_band_bottom_eV": 1.67, "top_and_bottom_have_opposite_spins": false}, "ground_state": {"method": "r²SCAN+U", "program": "dft", "energy_above_hull_meV_per_atom": 15, "magnetic_order": "ferromagnetic", "kind_of_order_is_decided_in_this_method": false}, "notes_on_the_results": {"notes": ["Part of Pu 6d lies far down, among the s bands, which pull its lower mark down to −14.9 eV, and can pull its centre too, which comes out at −5.77 eV, so neither is given as a value.", "The highest energy at which Rb 4p holds most of the states is −10.09 eV, and the next band begins 6.20 eV above that. The highest energy at which K 3p holds most of the states is −12.74 eV, and the next band begins 2.50 eV above that.", "The remaining notes are on the crystal's structure and ground state.", "The ground state's moments on plutonium are the spins alone, without the orbital moments that spin–orbit coupling brings. The real moments on plutonium, and their order, may be quite different, or they may vanish.", "The magnetic order is undecided, since the lowest states are too close to rank with confidence. The spins lie 7.6 Å or more apart and hardly couple, so they would be paramagnetic at all but the lowest temperatures.", "The electrons with a U may settle in several states, and this is the lowest that a search found in this cell."]}, "run_times": {"this_property": ["r²SCAN+U single point with density of states (20 atoms, 36 k-points, 280-point k-mesh for the density of states, spin-polarised): 1.7 min on 16 vCPUs (AMD EPYC)."]}}